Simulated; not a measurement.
{"film": "amorphous Ga–Zn oxide (Ga:Zn = 5:1)", "defect": "one added H", "method": "Plane-wave PAW DFT in VASP 6.6.1, with the potentials In_d, Ga_d_GW, Zn, O and H, at 450 eV, in a periodic amorphous cell of about 72 metal atoms, made self-consistent at the one k-point (¼, ¼, ¼). Each run begins with a rough one in PBEsol, which in a charged cell gives a BRMIX warning, as it starts from neutral atoms. Every run is a single point at a structure that r²SCAN relaxed in our DFT code, in a cell that a learned potential had quenched. A defect's structure is a minimum from a search about one site. It needn't be the lowest there, nor its charge the stable one. The cell has one defect for about 100 O, and a uniform background cancels any charge. Its O are matched to the perfect film's by the least movement, which also names any vacant site, and a distance from the defect is from the nearest of that site and its H. r²SCAN and LAK are meta-GGAs, and HSE06 is a screened hybrid. A shift is a core electron's binding energy, as XPS sees it, less its element's mean in the perfect cell. An initial-state shift has no hole, and is that of the depth of r²SCAN's 1s level, for the metals too. A shift with the hole comes from the cost in total energy of taking an electron from one atom's O 1s, In 3d, Ga 2p or Zn 2p shell and out of the cell, while the valence electrons relax, without spin, and the atoms and the other core electrons are held. That cost less the 1s level's depth is set against its mean over eight O, or two atoms of that metal, drawn at random from the perfect cell, and the difference is added to the initial-state shift. A defect's cell is aligned with the perfect one on the levels of the half of the atoms that lie furthest from the defect. The atoms described are any hydroxyl's O, the nearest metal to any H on metal and, where electrons are trapped, the nearby metal or pair of metals whose spheres gain most s electrons in r²SCAN. Beside an H, those must also match the metals that hold the electrons in our DFT code. If that leaves no O or no metal, the most changed one is added, which is that within 4 Å whose 1s level the defect moves most, up or down. In, Ga and Zn count as bonded to O within 2.65, 2.35 and 2.5 Å, and to H within 2.45, 2.2 and 2.25, and H to O within 1.3.", "film's_making": "The film is modelled by 8 cubic, periodic and stoichiometric cells of 174 atoms, with no surface and no hydrogen of their own. A learned potential cooled each from a melt, at 10 K/ps from 1,900 to 700 K, at no pressure. r²SCAN relaxed the cells to zero pressure, though a cube keeps a shear stress of about 1 GPa, and aged them: it put a vacancy (neutral, and +2) or a proton at each O, or a hydride beside each metal atom, relaxed, undid that and relaxed again, and kept any form that was over 0.04 eV lower with no O–O or metal–metal bond. A wider search can still find lower ones. A sputtered or ALD film isn't made so, and its structure may differ.", "known_errors": "An initial-state shift can have the wrong sign beside a defect: in our first 450 or so defects, r²SCAN's hole added 0.4 to 1.0 eV at a hydroxyl, and took 0.3 to 1.0 eV from a metal with trapped electrons, 0.2 ± 0.1 from a hydride's metal and 0.1 ± 0.2 from an O beside a vacancy. Beside a charged defect that was alone, with no free carriers, the shifts would be roughly 0.2 eV higher for each positive charge and lower for each negative one, which can be 100% of them, and that isn't added. The few drawn atoms leave the zero of the shifts with a hole unsure by about 0.04 eV, or 8% of a shift of 0.5 eV. In five defects' cells, a cutoff of 600 eV or four k-points moved r²SCAN's shifts by at most 0.01 eV, or 2% of their mean size. Between gases, such shifts were within about 5% of those of PySCF with all electrons, though each metal had only two or three gases. No larger cell was tried, and no second code has repeated a film.", "lab_check": "Against hydroxyls' measured O 1s shifts in eight crystalline hydroxides and oxyhydroxides, r²SCAN's were 14% (0.16 eV) off on average, mostly too small, which passes our bar of 25%. LAK's and HSE06's were 12% off. In amorphous InGaZnO₄, ZnGa₂O₄ and ZnAl₂O₄, seven separations of O 1s from a metal's line, less the same in that metal's own oxide, were 92% (0.23 eV) off in r²SCAN, which misses that bar, though the sources themselves scatter by 0.1 to 0.3 eV. The shifts of metal–metal bonds in GaSe and InSe had the right sign and were 33% too small, but are too few for a test. No shift at a vacancy or a hydride was checked.", "series": "XPS shifts: added H atoms in amorphous Ga–Zn oxide (Ga:Zn = 5:1)", "cell": {"name": "cell 6, site 141", "atoms_with_no_defect": "Ga60 Zn12 O102", "side_Å": 12.78, "film's_density_g/cm³": 5.2}, "charge": "+1", "hydrogen_is": "a hydroxyl", "atoms_within_4_Å_of_the_defect_or_described_below,_by_their_numbers_in_this_cell,_xyz_in_Å": "H 174: 0.00 0.00 0.00; O 108: -0.82 -0.13 -0.57; O 74: 1.42 0.54 0.52; Ga 22: -1.09 1.51 -1.49; Ga 44: -0.83 -1.72 -1.55; Ga 14: 2.09 0.76 -1.24; O 104: 0.71 1.95 -1.64; Zn 65: 1.23 2.32 1.52; Ga 10: 2.57 -0.44 1.59; O 141: 0.53 -2.81 -1.13; O 103: -1.48 -1.71 2.20; O 105: 2.00 -0.63 -2.38; O 75: -2.21 2.37 -0.42; Ga 53: -2.78 -1.63 0.82; O 135: -2.34 -2.43 -0.79; Zn 66: 2.55 -2.26 -1.37; O 172: 1.72 -1.41 2.95; Ga 49: 0.18 -2.50 2.76; O 91: 3.27 -1.72 0.51; Ga 23: -2.23 2.69 1.38; O 171: -0.93 -1.44 -3.34; O 110: -0.44 3.41 1.55; O 149: -2.10 1.63 2.85; O 87: -2.05 1.32 -3.04; O 109: -3.85 -0.11 0.64; O 134: 1.32 1.69 3.36", "atoms": [{"line": "O 1s of atom 108", "is": "a hydroxyl's O", "neighbours_(and_how_many_O_each_metal_has)": "Ga at 1.87 Å (4 O), Ga at 1.91 Å (4 O); H at 1.009 Å", "from_the_defect_Å": 1.01, "in_the_perfect_film": "Ga at 1.81 Å (4 O), Ga at 1.83 Å (4 O), Ga at 2.23 Å (5 O)", "moved_from_there_Å": 0.35, "initial-state_shift_in_r²SCAN_eV": 1.28, "of_which_the_change_from_the_perfect_film_eV": 1.58, "shift_with_the_hole_eV": {"r²SCAN": 1.88, "LAK": 1.98, "HSE06": 1.93}}, {"line": "Ga 2p of atom 22", "is": "the most changed metal within 4 Å", "neighbours": "O at 1.78, 1.83, 1.87 and 1.91 Å; nearest metal Ga at 3.12 Å", "from_the_defect_Å": 2.39, "in_the_perfect_film": "O at 1.79, 1.83, 1.87 and 1.89 Å; nearest metal Ga at 3.05 Å", "moved_from_there_Å": 0.23, "initial-state_shift_in_r²SCAN_eV": 0.26, "of_which_the_change_from_the_perfect_film_eV": 0.54, "shift_with_the_hole_eV": {"r²SCAN": 0.33, "LAK": 0.3, "HSE06": 0.36}}], "other_atoms_within_4_Å": {"columns": "the atom (and its neighbours), its distance from the defect in Å, its initial-state shift in r²SCAN, and the change in that from the perfect film, in eV", "rows": ["O 74 (Ga2Zn) 1.60 0.58 0.58", "Ga 44 (4 O) 2.46 0.16 0.53", "Ga 14 (4 O) 2.54 0.45 0.26", "O 104 (Ga3) 2.64 0.72 0.20", "Zn 65 (4 O) 3.04 0.54 0.19", "Ga 10 (4 O) 3.05 -0.20 0.20", "O 141 (Ga2Zn) 3.07 0.09 0.14", "O 103 (Ga3) 3.15 0.78 0.27", "O 105 (Ga2Zn) 3.17 -0.14 0.08", "O 75 (Ga2Zn) 3.27 -0.38 0.24", "Ga 53 (4 O, was 5 O) 3.33 0.23 0.21", "O 135 (Ga3) 3.46 0.24 0.55", "Zn 66 (5 O) 3.68 -0.19 0.02", "O 172 (Ga3) 3.70 0.55 0.08", "Ga 49 (4 O) 3.72 0.17 0.07", "O 91 (Ga2Zn) 3.73 -0.08 0.03", "Ga 23 (4 O) 3.76 0.01 0.05", "O 171 (Ga3) 3.76 0.66 0.16", "O 110 (Ga2Zn) 3.77 0.01 0.07", "O 149 (GaZn2) 3.90 -0.21 0.03", "O 87 (Ga3) 3.90 0.08 0.20", "O 109 (Ga3) 3.91 -0.07 0.18", "O 134 (GaZn2) 3.99 -0.25 0.03"]}, "initial-state_shifts_in_r²SCAN_of_the_cell's_101_O_other_than_a_hydroxyl's": {"mean_change_from_the_perfect_film_of_the_15_within_4_Å_eV": 0.19, "greatest_eV": {"here": 1.2, "at_the_same_sites_in_the_perfect_film": 1.24}, "number_over_+0.8_eV": {"here": 5, "at_the_same_sites_in_the_perfect_film": 4}}, "rough_addition_to_the_shifts_beside_the_defect_if_it_were_alone,_with_no_background_or_free_carriers,_as_a_point_charge_in_the_film's_calculated_static_permittivity_eV": 0.24, "mean_seconds_for_one_hole_on_16_vCPUs,_with_the_last_two_starting_from_r²SCAN's_orbitals": {"the start in PBEsol": 240, "r²SCAN": 264, "LAK": 295, "HSE06": 2604}, "run_times": ["r²SCAN ground state, with core levels and field gradients, in VASP, 2 runs (174 to 175 atoms): 408 to 543 s each on 16 vCPUs (AMD EPYC).", "single points with a core hole in r²SCAN, then LAK, then HSE06, in VASP, 2 runs (175 atoms): 3,287 to 3,522 s each on 16 vCPUs (AMD EPYC, Intel Xeon).", "LAK ground state, with core levels and field gradients, in VASP (175 atoms): 705 s on 16 vCPUs (Intel Xeon).", "HSE06 ground state, with core levels and field gradients, in VASP (175 atoms): 3,640 s on 16 vCPUs (Intel Xeon)."]}